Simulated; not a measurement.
{"formula": "NiCr2Te6", "space_group": "P-31m", "property": "Bader charges", "method": {"name": "r²SCAN+rVV10, with Bader's analysis of the density", "program": "our DFT code", "known_error": "In our tests on over 100 crystals, our DFT code's and VASP's mean charges of an element differed by 0.01 e in the median, and by about 0.3 e at most, in perchlorates, where our DFT code's match a calculation with all the electrons."}, "notes": ["A Bader charge is not an oxidation state: in a salt it's usually smaller, and in an alloy it also counts how the atoms share the space.", "Our own script averages the atoms' charges, and gives any maximum of the density on a bond between two like atoms of a non-metal or metalloid to those atoms.", "Electrons between the atoms, as in an electride, count as an atom's unless the density has a maximum there.", "The values leave out spin–orbit coupling.", "The remaining notes are on the crystal's structure and ground state.", "r²SCAN+rVV10 can give a metal moments that are too large, or that the real one lacks, and can choose the wrong order."], "structure": {"cell": {"a": 6.731, "c": 5.836}, "sites": [["Ni", "1a", 0, 0, 0], ["Cr", "2c", "1/3", "2/3", 0], ["Te", "6k", 0.3222, 0, 0.2447]], "relaxed_in": "r²SCAN+rVV10", "starting_structure": "a calculated one from the Alexandria database"}, "values": {"mean_charges_e": {"Ni": 0.14, "Cr": 0.92, "Te": -0.33}, "mean_basin_volumes_Å3": {"Ni": 12.5, "Cr": 12.0, "Te": 32.1}}, "ground_state": {"method": "r²SCAN+rVV10", "program": "our DFT code", "energy_above_hull_meV_per_atom": 39, "magnetic_order": "antiferromagnetic"}, "run_times": {"this_property": ["Our DFT code, r²SCAN+rVV10 single point with Bader charges (18 atoms, 320 k-points, spin-polarised): 56 s on 16 vCPUs (AMD EPYC)."]}}